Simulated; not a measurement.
{"formula": "Zn4Si2O7(OH)2·H2O", "space_group": "Imm2", "property": "the elastic constants, and the bulk, shear and Young's moduli, in HSE06+D3", "method": {"name": "small strains in HSE06, starting from the crystal as relaxed in HSE06+D3", "program": "dft", "run_in": "HSE06+D3", "in_general": "The crystal is relaxed in HSE06, with D3 dispersion if its ground state is in HSE06+D3 or has layers, chains or molecules, and strained slightly along each independent direction, in its magnetic order. Each cell's atoms are relaxed on a coarse k-mesh, and r²SCAN's change of stress on a fine one corrects for that, except in magnetic, correlated or nearly gapless insulators. The moduli are Hill's means at 0 K. The DFT code relaxes the crystal and each strained cell's atoms, and gives the stresses. Our own scripts combine them and fit the constants."}, "values": {"bulk_modulus_in_HSE06+D3_in_GPa": null, "shear_modulus_in_HSE06+D3_in_GPa": null, "Young's_modulus_in_HSE06+D3_in_GPa": null}, "structure": {"cell": {"a": 8.392, "b": 10.701, "c": 5.072}, "sites": [["Zn", "8e", 0.2037, 0.1617, 0], ["H", "4c", 0.3791, 0, 0.1761], ["H", "4c", 0.4111, 0, 0.6494], ["Si", "4d", 0, 0.1461, 0.507], ["O", "2a", 0, 0, 0.5955], ["O", "2b", 0, 0.5, 0.0282], ["O", "4c", 0.3067, 0, 0.0286], ["O", "4d", 0, 0.1638, 0.1908], ["O", "8e", 0.1601, 0.2056, 0.6337]], "relaxed_in": "HSE06+D3", "starting_structure": "a measured one from the Crystallography Open Database"}, "notes_on_the_results": {"notes": ["There are no elastic constants in HSE06+D3. The strained cells are first relaxed in r²SCAN+rVV10, from the hybrid's structure. There a strain of about 1% moves atoms by up to 0.40 Å, too far for the stresses to be taken as linear in it. So in that functional, and at that lattice, the crystal is very soft along that motion, or unstable."]}, "run_times": {"this_calculation": ["r²SCAN+rVV10 relaxation in a fixed cell for the elastic constants, 7 runs (20 atoms, 96 k-points): from 43 s (7 steps) to 3.2 min (15 steps) on 16 vCPUs (AMD EPYC), summing to 12 min."]}}